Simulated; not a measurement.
{"fragment": "SiCl4", "formula": "SiCl4", "covered_by": "Si*, 21 in the cell, or 16.9 a nm²", "face": "tetragonal MoSi₂(112)", "about": "Part of a network of reactions for the thermal atomic layer deposition of MoSi2 on itself. The slab was cut from the crystal at rev-vdW-DF2's lattice (a = 3.215, c = 7.867 Å), and is 8.3 Å thick, with its lowest 57% of atoms held and Si outermost. In rev-vdW-DF2 it had the lowest surface energy of 19 endings of 9 low-index faces that aren't polar, each in its smallest cell, at chemical potentials midway between those of the film's equilibria with its two neighbouring solids. In rev-vdW-DF2's tests of this slab with Cl, CO and an adatom, a finer k-mesh than the energies' moved an energy of adsorption by up to 0.02 eV (1.8%), a wider cell (where the site was the same) by 0.03 eV (2.3%), and more held layers by 0.09 eV (7.4%), where the percentages are of those energies' mean size. Its outer atoms shift off their symmetric places, in patterns that lie within 0.02 eV a cell of one another. The film is taken to be this form of the crystal, though it may grow in another, or be amorphous.", "method": "Plane-wave PAW DFT in our DFT code. rev-vdW-DF2 made the structures and vibrations, from starts that learned potentials proposed, and r²SCAN+rVV10, optB88-vdW and RPBE are single points on those structures. optB88-vdW is close kin to rev-vdW-DF2, so their agreement shows little. RPBE has no dispersion, so it binds large fragments too weakly, to the slab and to each other. A star marks what is adsorbed. Energies are electronic, with no zero-point energy unless they say so. PET-MAD ran with D3 dispersion. The slab is Mo24Si60, with its lowest 48 atoms held, in a cell of 1.24 nm² by 30 Å, with a dipole correction. Its k-mesh is 2×2 shifted for structures and 3×3 for energies, which are extrapolated from a Gaussian smearing of 0.2 eV. Each energy had a search for lower electronic states. rev-vdW-DF2's also tested for a magnet, and the other methods have spin only where it found one. In a bond or a structure the slab's atoms are marked (s) and the layer's (l), and z is from the slab's highest atom under the layer alone. Atoms count as bonded within 1.22 times the sum of their covalent radii plus 0.1 Å, and hollows of different stacking aren't told apart. Wavenumbers are with the slab held still, so by the reduced mass the stretch of a bond to one of its atoms is too low, by up to about half where that atom is much the lighter. The layer is held still too, so the stretch of a heavy atom's bond to one of its light atoms can be several times too low. The layer serves as the surface. Its atoms stay near their places in the lowest arrangement found in which all touch the slab, and none of the slab's moves by over about 1.8 Å. Each energy is taken against that layer alone. Whatever the equation names is added to the whole layer. Whether such a layer would form, or last at a process's temperature, isn't tested here.", "the_layer_alone_in_rev-vdW-DF2": {"copies_by_their_bonds": {"Si to 1 Si": 10, "Si to 1 Mo and 2 Si": 5, "Si to 1 Mo and 3 Si": 2, "no bond to the slab": 2, "Si to 1 Mo and 1 Si": 1, "Si to 1 Mo and 4 Si": 1}, "contacts_of_bonding_length_between_copies": {"Si–Si": 33}, "it_rebuilds_the_face": "It moves atoms of the slab by up to about 1.6 Å."}, "known_errors": ["Against 9 binding energies of H, O and small molecules on Ru, Rh and Ir, derived from measurements, the mean absolute error was 0.33 eV (29% of the mean size) in rev-vdW-DF2, 0.49 (43%) in r²SCAN+rVV10, 0.33 (29%) in optB88-vdW and 0.29 (25%) in RPBE. In rev-vdW-DF2, all of them were too strong. RPBE's error is mostly that of NH₃ and two alkanes, which it binds too weakly or not at all. In rev-vdW-DF2, 7 differences between them of over 0.2 eV (0.61 on average) were 25% off, and 100% had the right sign. So rev-vdW-DF2 missed our pass mark (0.2 eV and 25%, with differences under 50% off and 85% right in sign). Trends between faces are barely tested. No measured case had a halogen, a precursor or a large ligand, or was on Mo or a compound.", "That check is of clean faces. Among spectators only two values were checked, water's binding among O on Ru and CO's barrier to burning among O on Rh (with 0.44 of a layer, against the measured 0.5), and the mean absolute error was 0.18 eV (20% of the mean size) in rev-vdW-DF2, 0.33 (37%) in r²SCAN+rVV10, 0.18 (21%) in optB88-vdW and 0.27 (30%) in RPBE. These are too few for a pass.", "A lower arrangement may exist. A fragment that is no step's reactant has seldom had such a start.", "Of 161 random states and tops on covered faces, a search twice as long from another seed found one lower by over 0.1 eV for 29 (18%), by 1.12 eV at most, and only a higher one for 25. It found one for 1 of the 2 that had none.", "In 14 random cases with no spin in the narrower cells, VASP's r²SCAN+rVV10 gave the saddles' heights over their two ends within 0.008 eV of this program's on average (1.0% of their mean size), and 0.04 eV at worst."], "search": "The learned potential PET-MAD relaxed 112 starts, and then 96 changes to the lowest. The starts brought the free molecule down onto the layer, so a lower form may lie behind a barrier. Another learned potential relaxed the lowest again, with more starts. DFT relaxed 5 of the proposed structures.", "reaction": "SiCl4(g) → SiCl4*", "its_energy_eV": {"covered": {"rev-vdW-DF2": -0.46, "r²SCAN+rVV10": -0.48, "optB88-vdW": -0.58, "RPBE": 0.29, "range": "0.87 eV, 192% of their mean size (0.12 eV without RPBE)", "signs": "differ, but only by RPBE's"}, "clean": {"rev-vdW-DF2": -0.41, "r²SCAN+rVV10": -0.42, "optB88-vdW": -0.52, "RPBE": 0.23}}, "rise_from_the_clean_face_eV": {"rev-vdW-DF2": -0.05, "r²SCAN+rVV10": -0.06, "optB88-vdW": -0.07, "RPBE": 0.07, "range": "0.14 eV, of values near zero (0.02 eV without RPBE)", "signs": "differ, but only by RPBE's"}, "in_rev-vdW-DF2": {"bonded": "no bond to the slab", "bonded_on_the_clean_face": "no bond to the slab", "bonds_to_the_slab_Å": "none, and the nearest contact is 3.81 Å", "own_bonds_Å": {"Cl1–Si2": 2.04, "Si2–Cl3": 2.03, "Si2–Cl4": 2.04, "Si2–Cl5": 2.04}, "bader_charge_e": -0.06, "bader_charges_e": {"Cl1": -0.74, "Si2": 2.86, "Cl3": -0.71, "Cl4": -0.73, "Cl5": -0.74}, "work_function_eV": {"the_layer_alone": 4.62, "with_it": 4.53}, "wavenumbers_cm-1": "10 17 25 33 38 39 138 140 204 205 207 393 575 577 594", "structure_Å": "Cl1 0.00 0.00 4.79; Si2 1.33 1.34 5.56; Cl3 0.90 1.64 7.53; Cl4 3.22 0.62 5.38; Cl5 1.20 3.11 4.55"}, "doubts": ["Some of these results are doubtful; see the notes after them."], "notes_on_the_results": {"doubts": ["SiCl4* moves distant atoms of the slab or the layer by up to 0.57 Å, so its energy may include a change of the face itself."]}, "run_times": ["a search for a fragment's layers with the learned potential PET-MAD (113 atoms): 2,237 s on 16 vCPUs (AMD EPYC).", "anneals by molecular dynamics, and relaxations with a learned potential, and not DFT (105 atoms): 147 s on one shared H100.", "relaxations with a learned potential, and not DFT, 2 runs (105 to 110 atoms): 1 to 15 s each on one shared H100.", "rev-vdW-DF2 relaxation of a slab in our DFT code, 10 runs (105 to 110 atoms): 83 to 308 s each on 16 vCPUs (AMD EPYC, Intel Xeon).", "rev-vdW-DF2 single point on a slab in our DFT code, with a search for lower electronic states, 6 runs (105 to 110 atoms): 35 to 846 s each on 16 vCPUs (AMD EPYC, Intel Xeon).", "a search for a fragment's poses with the learned potential PET-MAD (110 atoms): 909 s on 16 vCPUs (Intel Xeon).", "r²SCAN+rVV10 single point on a slab in our DFT code, with a search for lower electronic states, 3 runs (105 to 110 atoms): 234 to 411 s each on 16 vCPUs (AMD EPYC, Intel Xeon).", "optB88-vdW single point on a slab in our DFT code, with a search for lower electronic states, 3 runs (105 to 110 atoms): 58 to 83 s each on 16 vCPUs (AMD EPYC, Intel Xeon).", "RPBE single point on a slab in our DFT code, with a search for lower electronic states, 3 runs (105 to 110 atoms): 34 to 73 s each on 16 vCPUs (AMD EPYC, Intel Xeon).", "rev-vdW-DF2 force constants of an adsorbate by finite differences in our DFT code (110 atoms): 980 s on 16 vCPUs (Intel Xeon)."]}